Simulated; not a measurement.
{"formula": "VMnIr6", "space_group": "P-6m2", "property": "magnetic ground state among collinear orders", "method": {"name": "r²SCAN", "program": "dft", "known_error": "On metals of V to Ni other than oxides and halides in our tests, it told rightly whether a magnet has a net moment or is an antiferromagnet in 82 of 96, made strong magnets' net moments 14% too large on average, and gave moments to 13 of 22 that have no magnetic order. Its competing phases and elements may have used any of our builds. Put on one zero, their energies agreed within 0.13 meV per atom in nine of ten, but about one magnetic run in fifty ended in another state."}, "notes": ["The moments are spins alone, and a site's is that within a sphere whose radius is about 0.4 of its atom's shortest bond.", "A label such as Ir1 counts that element's sites, in the structure's order.", "The values with spin–orbit coupling rest on a further run, with no atom moved and the spins started along c. All the others leave it out.", "Plain r²SCAN's moments in the antiferromagnetic metals that we tested were about right where the measured ones are large, but 1 to 2 μB too high where those are about 2 μB or less. Plain r²SCAN also gives moments, small or large, to many metals that have no magnetic order."], "caution": "Some of these results are doubtful; see the notes after them.", "values": {"magnetic_order": "antiferromagnetic", "kind_of_order_is_decided_in_this_method": true, "net_moment_μB_per_formula_unit": 0.0, "site_moments_μB": {"V": [0.06, -0.06], "Mn": [3.33, -3.33], "Ir1": [0.08, -0.08], "Ir2": [0.04, -0.04, 0.0]}, "with_spin_orbit": {"sizes_of_spin_moments_μB": {"Mn": 3.31}}, "without_it_on_the_same_k_points": {"sizes_of_spin_moments_μB": {"Mn": 3.32}}, "list_of_orders": [{"order": "the ground state's order (spins opposed in none of the Mn–Mn pairs at 4.33 Å and 2/3 at 5.43 Å)", "energy_meV_per_magnetic_atom": -95}, {"order": "parallel spins", "energy_meV_per_magnetic_atom": 0}, {"order": "spins opposed in all of the Mn–Mn pairs at 4.33 Å and none at 5.43 Å", "energy_meV_per_magnetic_atom": 37}, {"order": "spins opposed in all of the Mn–Mn pairs at 4.33 Å and 2/3 at 5.43 Å", "energy_meV_per_magnetic_atom": 38}]}, "structure": {"cell": {"a": 5.436, "c": 4.326}, "sites": [["V", "1a", 0, 0, 0], ["Mn", "1d", "1/3", "2/3", 0.5], ["Ir", "3j", 0.4983, 0.5017, 0], ["Ir", "3k", 0.8339, 0.1661, 0.5]], "relaxed_in": "r²SCAN", "starting_structure": "a calculated one from the Open Quantum Materials Database"}, "ground_state": {"method": "r²SCAN", "program": "dft", "energy_above_hull_meV_per_atom": 29}, "notes_on_the_results": {"notes": ["By their coarse meshes of k-points, the list's energies can be several meV off.", "Spins are parallel out to 4.33 Å, and opposed in 2/3 of the Mn–Mn pairs at 5.44 Å and in 2/3 at 6.95 Å. The spins form alternating (100) layers, 4.7 Å apart.", "This is the lowest state found from four collinear starts. The list's distances and energies, per Mn, are from rougher runs with fewer k-points, on the structure relaxed from parallel spins. With the two compared states relaxed and with the full k-points, this state lies 98 meV per Mn below parallel spins.", "By our own fit to the orders' energies, the couplings compete. So a non-collinear order, which this search leaves out, is likely to be lower."]}}